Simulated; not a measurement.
{"formula": "CsScP2S7", "space_group": "C2", "property": "Bader charges", "method": {"name": "r²SCAN+rVV10, with Bader's analysis of the density", "program": "our DFT code", "known_error": "In our tests on over 100 crystals, our DFT code's and VASP's mean charges of an element differed by 0.01 e in the median, and by about 0.3 e at most, in perchlorates, where our DFT code's match a calculation with all the electrons."}, "notes": ["Sites are numbered by element in the order of the structure's list, and are given only where an element's atoms differ by 0.05 e or more.", "A Bader charge is not an oxidation state: in a salt it's usually smaller, and in an alloy it also counts how the atoms share the space.", "Our own script averages the atoms' charges, and gives any maximum of the density on a bond between two like atoms of a non-metal or metalloid to those atoms.", "The remaining notes are on the crystal's structure and ground state.", "The gap in r²SCAN+rVV10 is typically 20 to 30% too narrow, by our tests."], "values": {"mean_charges_e": {"Cs": 0.86, "Sc": 1.87, "P": 1.63, "S": -0.86}, "charges_of_unlike_sites_e": {"S1": -0.62, "S2": -0.91, "S3": -0.88, "S4": -0.89}, "mean_basin_volumes_Å3": {"Cs": 37.4, "Sc": 10.2, "P": 10.1, "S": 30.5}}, "structure": {"cell": {"a": 8.748, "b": 9.803, "c": 6.643, "beta": 98.45}, "sites": [["Cs", "2a", 0, 0, 0], ["Sc", "2b", 0, 0.6077, 0.5], ["P", "4c", 0.1946, 0.2539, 0.5877], ["S", "2b", 0, 0.1216, 0.5], ["S", "4c", 0.1277, 0.4166, 0.7385], ["S", "4c", 0.1651, 0.6362, 0.2134], ["S", "4c", 0.2037, 0.7831, 0.6622]], "relaxed_in": "r²SCAN+rVV10", "starting_structure": "a calculated one from the Open Quantum Materials Database"}, "ground_state": {"method": "r²SCAN+rVV10", "program": "our DFT code", "energy_above_hull_meV_per_atom": 0, "magnetic_order": "none"}, "run_times": {"this_property": ["Our DFT code, r²SCAN+rVV10 single point with Bader charges (11 atoms, 150 k-points): 22 s on 16 vCPUs (Intel Xeon)."]}}